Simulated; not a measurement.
{"formula": "La", "space_group": "P6_3/mmc", "property": "core-level shift in X-ray photoemission", "of": {"line": "La 3d", "reference": "fcc lanthanum, in space group 225"}, "method": {"name": "r²SCAN without spin–orbit coupling, with a core electron lifted to the Fermi level on one atom in a supercell of 36 atoms, and the valence electrons relaxed (ΔSCF). Our own script subtracts the reference crystal's result", "program": "VASP 6.6.1", "known_error": "We have set no line of La against a measurement, and it may miss by more than other elements' did. In our tests on 43 lines of metals it missed the measured shifts by 0.3 eV on average, and Pd's and Pt's in intermetallics were about 0.6 too high."}, "notes": ["A real line of La is often split, since a hole can change the filling of the f shell or couple to it, and this gives only one energy for it. The shell needn't screen the hole here as it does in the reference, which can itself shift the line by 1 eV or more. In our tests, a second code's shift was 0.7 eV lower than VASP's for La in LaN, and 1.2 for Ce in CeO₂.", "The sites of La are numbered as the structure lists them, and a value without a site is the mean over its atoms.", "A positive shift is a higher binding energy than the reference's. The initial-state part is from the level's depth in the ground state, and the screening part is positive where the hole is screened less well than in the reference. Satellites, vibrations and surfaces are left out.", "The level's depth is from the crystal's own cell, and the screening part from two runs of the supercell with the same settings, with the hole and without. There the hole's atom is a species of its own, and the others may have softer PAW files.", "The reference was calculated at its structure as relaxed in r²SCAN."], "structure": {"cell": {"a": 3.782, "c": 12.036}, "sites": [["La", "2a", 0, 0, 0], ["La", "2c", "1/3", "2/3", 0.25]], "relaxed_in": "r²SCAN", "starting_structure": "a measured one from the Crystallography Open Database"}, "values": {"binding_energy_shift_eV": 0.06, "initial_state_part_eV": 0.05, "screening_part_eV": 0.0, "binding_energy_shift_by_site_eV": {"La1": 0.02, "La2": 0.1}, "initial_state_part_by_site_eV": {"La1": 0.05, "La2": 0.06}, "screening_part_by_site_eV": {"La1": -0.03, "La2": 0.04}, "counted_from": "the Fermi level", "reference_counted_from": "the Fermi level"}, "ground_state": {"method": "r²SCAN", "program": "our DFT code", "energy_above_hull_meV_per_atom": 0, "magnetic_order": "none"}, "notes_on_the_results": {"notes": ["Only the shift is given, since we have no measured line of the reference to set a scale."]}, "run_times": {"this_property": ["VASP, r²SCAN ground state with its core levels, 2 runs: 25 s (1 atom, 18×18×18 k-mesh) and 2.4 min (4 atoms, 1,800 k-points) on 16 vCPUs.", "VASP, r²SCAN ΔSCF core-level binding energy from a ground state and a core-hole run, 3 runs (3×3×3 k-mesh): from 32 min (27 atoms) to 1.7 h (36 atoms) on 16 vCPUs (AMD EPYC), summing to 3.5 h.", "Together these used 58 vCPU-hours.", "Its runs, timed or not, include those on its reference."]}}